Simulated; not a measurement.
{"step": "Si• + H₂ → Si–H + H", "site": "a dangling bond on Si, backed by three Si (a centre of the Pb family)", "place": "1.1 Å into the Si from interface 1, Si(001) under SiO₂", "stack": "SiO₂ on Si(001) (model 2)", "series": ["the step X• + H₂ → X–H + H (X is the site's own atom), at the dangling bonds in a stack of SiO₂ on Si(001) (model 2)"], "model": "The clean cell has 257 atoms and is 12.2 × 12.2 Å in the plane. It repeats 18 Å of Si and 12 Å of amorphous SiO₂, with no vacuum. In the plane the Si has r²SCAN's lattice constant (a = 5.444 Å). The film is one small, fully bonded network of about 2.2 g/cm³, which stands in for the glass. The channel's atoms with one, two and three bonds to O number 5, 4 and 3 at interface 1, and 3, 4 and 5 at interface 2. The cell is one of 48 networks that were annealed by switching bonds under a model of springs, with six H atoms on chosen sorts of site. The learned potential PET-MAD relaxed the lowest, and r²SCAN chose among eight for a low energy, a clean gap, a small field in the channel and a usual density. The cell was aged until 47 anneals and pushes with PET-MAD proposed nothing that r²SCAN put 0.01 eV lower. r²SCAN then relaxed its atoms and its period. A real interface has many local structures, and this is only one.", "method": "Plane-wave PAW DFT in our DFT code, with waves that fade out about a cutoff of 510 eV and end at 561, the one k-point (¼, ¼, ¼) and 0.01 eV of Gaussian smearing. A model of springs sketched routes for this step, with its possible partners and the sides from which they meet. PET-MAD and another learned potential followed those, and proposed 4 routes. The meta-GGA r²SCAN took a single point at each one's top, and relaxed the ends of each, with all atoms free in a fixed lattice. It ran a climbing-image nudged elastic band of five inner images on 3 of them, and the one with about the lowest top is given, with a preference for the named bonds and for low ends. The screened hybrid HSE06 then relaxed that route's ends and band again. The values in the double range-separated hybrid HISS and the long-range corrected hybrid LC-ωPBE are single points on HSE06's structures. The values in r²SCAN+rVV10 and the GGA RPBE are single points on r²SCAN's structures. The periodic images of each stage's fitted dipole are removed by this study's own model of layered dielectrics. Every functional's start, top and end were solved with a search for lower electronic states. This is one step at one site of one model, and another mechanism can be lower. The energies have no vibrations, tunnelling or temperature.", "known_errors": "Against 10 measured activation energies of H₂'s reaction with dangling bonds and of the H's loss, with zero-point terms, HSE06 was 0.35 eV off on average (16% of their size). That missed our marks, but beat predicting no change between like cases. The others' mean misses were: HISS 0.36 eV (17%), r²SCAN 0.39 eV (18%). At the Si and Ge of a channel, its barriers counted from H₂ in the gas were on average 0.33 eV too low (21%), and its energies to free an H atom 0.48 eV too high (18%). Some of the measured barriers count from H₂ dissolved in the oxide, which could move that first error by 0.1 eV (6%) either way. Those are all in Si, SiGe, SiC or SiO₂, and no other material's, passivant's or step's energy was checked. In 162 cases drawn at random, a wider search from another seed found a top over 0.1 eV lower in r²SCAN for 11, by up to 1.05 eV (65% of its barrier). In 124 cases, VASP's r²SCAN barrier on the same structures differed by 0.01 eV on average (0.9%). A site alone was relaxed once from the clean stack's structure, with no search for lower forms. ", "notes": ["In HSE06 and r²SCAN the H that is given off ends bonded to Si127, and not as a free atom.", "In HSE06, HISS, LC-ωPBE, r²SCAN, r²SCAN+rVV10 and RPBE the end has spin or a change of bonds elsewhere in the stack. Its energy then depends on this thin cell, so no barrier or reaction energy uses it."], "conventions": "The reaction energy is the end's less the start's. Each is this route's own local minimum, with the reactants or the products side by side, and their lowest form can lie well under it. Atoms keep their numbers in the clean stack, but for added ones and the site's own H, which follow those, and z runs across the layers. Each near atom is given in one periodic image, so a bond may cross the cell's edge. An IAO charge is an atom's charge in our DFT code's intrinsic atomic orbitals.", "bonds_in_HSE06": {"broken": ["Si127–Si168", "H258–H259"], "formed": ["Si123–H258", "Si127–H259"]}, "barrier_eV": {"HSE06": 0.91, "HISS": 1.08, "LC-ωPBE": 1.21, "r²SCAN": 0.83, "r²SCAN+rVV10": 0.83, "RPBE": 0.72}, "eV over the neutral dangling bond alone and H₂ in the gas": {"start": {"HSE06": 0.2, "HISS": 0.16, "LC-ωPBE": 0.19, "r²SCAN": 0.14, "r²SCAN+rVV10": 0.05, "RPBE": 0.44}, "top": {"HSE06": 1.1, "HISS": 1.24, "LC-ωPBE": 1.39, "r²SCAN": 0.97, "r²SCAN+rVV10": 0.88, "RPBE": 1.16}}, "eV over the neutral passivated site alone and a free H atom": {"start": {"HSE06": -0.99, "HISS": -0.95, "LC-ωPBE": -0.86, "r²SCAN": -1.17, "r²SCAN+rVV10": -1.24, "RPBE": -0.98}, "top": {"HSE06": -0.08, "HISS": 0.12, "LC-ωPBE": 0.35, "r²SCAN": -0.34, "r²SCAN+rVV10": -0.41, "RPBE": -0.26}}, "reaction_energy_between_the_separated_parts_eV": {"HSE06": 1.19, "HISS": 1.11, "LC-ωPBE": 1.04, "r²SCAN": 1.31, "r²SCAN+rVV10": 1.28, "RPBE": 1.42}, "agreement_of_the_functionals": {"spread_of_the_barrier": "0.49 eV, or 54% of HSE06's barrier"}, "paths": {"HSE06": {"distance_along_it_angstrom": [0.0, 0.91, 1.7, 2.31, 3.07, 4.13, 5.14], "uncorrected_energy_eV": [0.0, 0.02, 0.07, 0.12, 0.91, 0.02, -0.14], "lengths_angstrom": {"Si123–H258": [2.77, 2.54, 2.37, 2.3, 1.64, 1.48, 1.47], "Si127–Si168": [2.41, 2.41, 2.4, 2.41, 2.56, 3.36, 3.68], "Si127–H259": [2.96, 2.82, 2.53, 2.43, 1.92, 1.48, 1.48], "H258–H259": [0.75, 0.75, 0.75, 0.76, 1.24, 1.77, 1.9]}}, "r²SCAN": {"distance_along_it_angstrom": [0.0, 0.86, 1.63, 2.36, 3.1, 4.14, 5.25], "uncorrected_energy_eV": [0.0, 0.02, 0.07, 0.15, 0.83, 0.05, -0.15], "lengths_angstrom": {"Si123–H258": [2.79, 2.53, 2.34, 2.26, 1.66, 1.48, 1.47], "Si127–Si168": [2.42, 2.41, 2.41, 2.41, 2.61, 3.33, 3.71], "Si127–H259": [2.99, 2.84, 2.59, 2.41, 1.85, 1.48, 1.48], "H258–H259": [0.74, 0.75, 0.75, 0.76, 1.2, 1.79, 1.9]}}}, "hydrogen's_vibrations_in_r²SCAN": {"moving_atoms_with_all_others_held": ["H258", "H259"], "harmonic_modes_per_cm": {"start": [176, 247, 285, 307, 493, 4342], "top": ["1362i", 489, 611, 877, 943, 1277], "end": [588, 620, 635, 795, 2179, 2244], "H₂ in the gas": [4437]}, "zero_point_energy_to_add_eV": {"barrier": {"H": -0.103, "D": -0.073}, "top_over_H₂_in_the_gas": {"H": -0.01, "D": -0.01}, "reverse_barrier": {"H": -0.178, "D": -0.126}, "reaction_energy": {"H": 0.075, "D": 0.053}}}, "rates": {"about": "Estimates as (kT/h) exp(−barrier/kT), with any zero-point term above, and with no entropy or tunnelling. They are for atoms that already lie as at that end, so the supply of a reactant isn't in them. A barrier under 0.15 eV has none, nor has a path with no top between its ends, or an end that is held or that lies over a dip. The isotope ratio is from the harmonic partition functions of the modes above. An error of 0.1 eV is a factor of 18 at 125 °C, and of 6 at 400 °C.", "forward at 125 °C": {"log10_per_second": {"HSE06": 2.7, "HISS": 0.6, "LC-ωPBE": -1.1, "r²SCAN": 3.7, "r²SCAN+rVV10": 3.7, "RPBE": 5.1}, "spread_in_decades": 6.2, "rate_over_that_with_D_for_every_moving_H": 4.5}, "forward at 400 °C": {"log10_per_second": {"HSE06": 7.1, "HISS": 5.8, "LC-ωPBE": 4.9, "r²SCAN": 7.7, "r²SCAN+rVV10": 7.7, "RPBE": 8.5}, "spread_in_decades": 3.6, "rate_over_that_with_D_for_every_moving_H": 2.9}}, "electrons_in_HSE06": {"gap of Si, eV": 1.13, "start": {"iao_charges": {"H258": 0.0, "H259": 0.0, "Si123": -0.11}, "hirshfeld_spins": {"Si123": 0.55}, "localised orbitals over the valence edge of Si": [{"eV": -0.18, "spin": "up", "filling": 1.0, "largest_shares": {"Si123": 0.27, "Si128": 0.05, "Si104": 0.05, "Si131": 0.05}}, {"eV": 1.24, "spin": "down", "filling": 0.0, "largest_shares": {"Si123": 0.33}}]}, "top": {"iao_charges": {"H258": -0.04, "H259": -0.05, "Si123": 0.0}, "hirshfeld_spins": {"H259": 0.21, "Si123": 0.15, "Si127": 0.09, "Si116": 0.08}, "localised orbitals over the valence edge of Si": [{"eV": 0.71, "spin": "down", "filling": 0.0, "largest_shares": {"H259": 0.21, "Si123": 0.1, "Si116": 0.07, "Si168": 0.06}}]}, "end": {"iao_charges": {"H258": -0.06, "H259": -0.13, "Si123": 0.01}, "hirshfeld_spins": {"Si168": 0.56}}}, "ends_in_HSE06": {"start": [{"atom": "H258", "bonds_angstrom": {"H259": 0.746}}, {"atom": "H259", "bonds_angstrom": {"H258": 0.746}}, {"atom": "Si123", "bonds_angstrom": {"Si113": 2.339, "Si112": 2.365, "Si131": 2.384}, "bond_angles_degrees": [107.9, 110.4, 120.1]}], "end": [{"atom": "H258", "bonds_angstrom": {"Si123": 1.475}}, {"atom": "H259", "bonds_angstrom": {"Si127": 1.483}}, {"atom": "Si123", "bonds_angstrom": {"H258": 1.475, "Si113": 2.357, "Si112": 2.38, "Si131": 2.399}, "bond_angles_degrees": [105.9, 106.8, 107.2, 107.8, 109.9, 118.7]}]}, "near_atoms_in_HSE06_angstrom": {"start": {"H259": [-1.6, -0.4, 0.83], "H258": [-1.37, 0.3, 0.7], "Si127": [0.57, -2.13, -0.18], "O254": [0.37, -1.9, 1.44], "Si116": [2.2, -0.76, -1.33], "Si123": [-0.9, 2.9, -0.15], "Si111": [-1.49, -1.98, -1.5], "O220": [1.84, 1.08, 2.14], "Si101": [-2.05, 0.03, -2.68], "Si113": [1.0, 3.13, -1.48], "Si112": [-2.69, 2.0, -1.42], "Si1": [0.29, -2.01, 3.05], "Si162": [0.96, 0.96, 3.49], "O219": [-0.36, 1.89, 3.3], "O233": [0.57, -0.58, 3.71], "O190": [-2.83, 1.44, 2.44], "O226": [-3.51, -2.21, 1.04], "Si168": [1.58, -4.3, -0.46], "O202": [-1.2, -2.43, 3.5], "Si7": [-1.92, 1.83, 3.73], "Si5": [-3.36, -3.01, -0.36], "Si157": [-4.38, 1.36, 1.97], "Si131": [-1.2, 4.92, 1.07], "O211": [-4.92, -0.14, 1.72], "O221": [0.23, 5.5, 1.58], "O191": [-2.17, 4.84, 2.36], "Si104": [0.42, 4.89, -2.96]}, "top, those over 0.1 Å from the start": {"H259": [0.0, 0.0, 0.0], "H258": [-0.36, 1.14, 0.32], "Si127": [0.46, -1.86, -0.12], "O254": [0.32, -1.9, 1.52], "Si123": [-0.83, 2.65, -0.13], "O190": [-2.75, 1.41, 2.39], "O226": [-3.54, -2.42, 1.16], "Si168": [1.52, -4.17, -0.42], "Si5": [-3.37, -3.1, -0.3], "Si157": [-4.31, 1.33, 1.91], "Si131": [-1.15, 4.78, 1.04], "O211": [-4.79, -0.18, 1.61], "O221": [0.28, 5.43, 1.5]}, "end, those over 0.1 Å from the start": {"H259": [-0.26, 0.09, 0.4], "H258": [-0.57, 1.89, 0.89], "Si127": [0.18, -1.26, -0.05], "O254": [0.35, -2.14, 1.35], "Si111": [-1.57, -1.89, -1.55], "O220": [1.89, 1.2, 2.14], "O233": [0.58, -0.59, 3.51], "O226": [-3.52, -2.12, 1.0], "Si168": [1.74, -4.57, -0.46]}}, "other_routes_in_r²SCAN": ["Its top lies 0.01 eV under the given one's.", "Its top lies 0.01 eV under the given one's."], "in_a_second_code_eV": {"about": "r²SCAN single points on the same structures, over the start and uncorrected.", "VASP 6.6.1": {"top": 0.83, "end": -0.16}, "our DFT code": {"top": 0.83, "end": -0.15}}, "run_times": ["r²SCAN relaxation in our DFT code (257 atoms): 65 s on 16 vCPUs (AMD EPYC).", "r²SCAN single point with a search for lower states in our DFT code, 5 runs (256 to 258 atoms): 113 to 201 s each on 16 vCPUs (AMD EPYC).", "searches for saddles and their ends with a learned potential, and not DFT (258 atoms): 49 s on one shared H100.", "r²SCAN single point in our DFT code, 4 runs (258 atoms): 52 to 60 s each on 16 vCPUs (AMD EPYC).", "r²SCAN relaxation of a reaction's end in our DFT code, 9 runs (256 to 258 atoms): 127 to 406 s each on 16 vCPUs (AMD EPYC).", "search of the reaction's routes with the learned potential PET-MAD (258 atoms): 1,521 s on 16 vCPUs (Intel Xeon).", "r²SCAN elastic band in our DFT code, 3 runs (258 atoms): 915 to 1,584 s each on 32 vCPUs (AMD EPYC).", "HSE06 relaxation in our DFT code (257 atoms): 22 s on one H200.", "HSE06 single point with a search for lower states in our DFT code, 4 runs (256 to 258 atoms): 37 to 63 s each on one H200.", "HSE06 relaxation of a reaction's end in our DFT code (258 atoms): 25 s on one H100.", "HSE06 relaxation of a reaction's end in our DFT code, 2 runs (256 to 258 atoms): 21 to 22 s each on one H200.", "HSE06 elastic band in our DFT code (258 atoms): 198 s on one H200.", "HSE06 single point with a search for lower states in our DFT code (258 atoms): 49 s on one H100.", "HISS single point with a search for lower states in our DFT code, 5 runs (256 to 258 atoms): 46 to 68 s each on one H200.", "RPBE single point with a search for lower states in our DFT code, 5 runs (256 to 258 atoms): 91 to 127 s each on 16 vCPUs (AMD EPYC).", "r²SCAN+rVV10 single point with a search for lower states in our DFT code, 5 runs (256 to 258 atoms): 150 to 181 s each on 16 vCPUs (AMD EPYC).", "LC-ωPBE single point with a search for lower states in our DFT code, 5 runs (256 to 258 atoms): 88 to 141 s each on one H200.", "r²SCAN displacements of hydrogen in our DFT code, 3 runs (258 atoms): 474 to 502 s each on 16 vCPUs (AMD EPYC)."]}